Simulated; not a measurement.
{"formula": "Zr2Ir4GaSi3", "space_group": "P-4m2", "property": "plasma frequency and Fermi velocity", "method": {"name": "r²SCAN", "program": "The DFT code and BoltzTraP2 26.3.1", "known_error": "In our tests on 28 metals, its plasma frequencies missed the measured ones by 13% in the median and were mostly too high, most of all in the magnets Fe and FeSn, at 1.7 and 2.6 times the measured."}, "notes": ["BoltzTraP2 interpolated the bands from 315 irreducible k-points. The sums over the Fermi surface are at 300 K, without spin–orbit coupling. The plasma frequency is Drude's, unscreened. All electrons are taken to have one mean free path λ, which isn't calculated. Correlations that make electrons heavier are left out."], "structure": {"cell": {"a": 4.025, "c": 9.861}, "sites": [["Zr", "2g", 0, 0.5, 0.2503], ["Ir", "1a", 0, 0, 0], ["Ir", "1b", 0.5, 0.5, 0], ["Ir", "2g", 0, 0.5, 0.638], ["Ga", "1c", 0.5, 0.5, 0.5], ["Si", "1d", 0, 0, 0.5], ["Si", "2g", 0, 0.5, 0.8684]], "relaxed_in": "r²SCAN", "starting_structure": "a calculated one from the Alexandria database"}, "values": {"plasma_frequency_eV": 3.85, "rms_fermi_velocity_1e5_m_per_s": 4.36, "resistivity_times_mean_free_path_1e-16_ohm_m2": 15.8, "lowest_plasma_frequency_eV": 2.44, "highest_plasma_frequency_eV": 4.38, "resistivity_times_mean_free_path_along_best_axis_1e-16_ohm_m2": 12.4, "resistivity_times_mean_free_path_along_worst_axis_1e-16_ohm_m2": 35.3}, "ground_state": {"method": "r²SCAN", "program": "dft", "energy_above_hull_meV_per_atom": 66, "magnetic_order": "none"}, "notes_on_the_results": {"notes": ["The plasma frequency is 4.38 eV in the ab plane and 2.44 along c, with a root mean square of 3.85. On their own k-mesh, these sums have 0.47 states per eV and atom at the Fermi level.", "The resistivity times λ is 12.4 × 10⁻¹⁶ Ω m² in the ab plane and 35.3 along c, with a harmonic mean of 15.8."]}, "run_times": {"this_property": ["r²SCAN single point with band energies (10 atoms, 294 k-points, bands at 56 k-points): 22 s on 4 vCPUs (AMD EPYC).", "r²SCAN single point with band energies, 4 runs (10 atoms, 294 k-points): from 11 s (bands at 135 k-points) to 20 s (bands at 320 k-points) on 16 vCPUs (AMD EPYC), summing to 62 s.", "BoltzTraP2, band interpolation and Boltzmann transport, 3 runs (10 atoms, 6 bands): from 4 s (56 irreducible k-points) to 5 s (135 irreducible k-points) on 4 vCPUs (AMD EPYC), summing to 13 s.", "Together these used 19 vCPU-minutes."]}}